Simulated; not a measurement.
{"formula": "Sr2Ir3As4", "space_group": "Fmmm", "property": "electric field gradients and quadrupole couplings", "method": {"name": "r²SCAN", "program": "dft", "known_error": "These runs use's own PAW data, which differ from the ground state's."}, "notes": ["The gradients are for atoms at rest. Vzz is the tensor's principal value of largest size. A coupling is the size of eQVzz/h, for the isotope's tabulated quadrupole moment Q (Stone, IAEA, INDC(NDS)-0833, 2021). A site's number counts its element's sites in the structure's order.", "Spin–orbit coupling is left out, which can move the gradients at and beside Ir. In our tests it moved some heavy elements' by next to nothing, and Bi's in Bi₂Se₃ by over half."], "caution": "Some of these results are doubtful; see the notes after them.", "structure": {"cell": {"a": 5.778, "b": 10.045, "c": 13.303}, "sites": [["Sr", "8i", 0, 0, 0.3626], ["Ir", "4a", 0, 0, 0], ["Ir", "8e", 0.25, 0.25, 0], ["As", "16m", 0, 0.1621, 0.138]], "relaxed_in": "r²SCAN", "starting_structure": "a calculated one from the Alexandria database"}, "values": {"sites": {"Sr": {"Vzz_1e21_V_per_m2": 3.65, "asymmetry": 0.07, "isotope": "87Sr", "quadrupole_coupling_size_MHz": 26.9, "highest_NQR_line_MHz": 4.48}, "Ir1": {"Vzz_1e21_V_per_m2": -26.5, "asymmetry": 0.14, "Vzz_axis": "along c", "isotope": "191Ir", "quadrupole_coupling_size_MHz": 522, "highest_NQR_line_MHz": 262}, "Ir2": {"Vzz_1e21_V_per_m2": 10.5, "asymmetry": 0.64, "Vzz_axis": "at 50° to its shortest bond (to As)", "isotope": "191Ir", "quadrupole_coupling_size_MHz": 206, "highest_NQR_line_MHz": 110}, "As": {"Vzz_1e21_V_per_m2": -14.0, "asymmetry": 0.1, "isotope": "75As", "quadrupole_coupling_size_MHz": 106, "highest_NQR_line_MHz": 52.9}}}, "ground_state": {"method": "r²SCAN", "program": "dft", "energy_above_hull_meV_per_atom": 82, "magnetic_order": "none"}, "notes_on_the_results": {"notes": ["By Löwdin's projections in the DFT code, Ir1's d orbitals hold 8.01 electrons, and dxy + dx²−y² − (dxz + dyz)/2 − dz² is 0.00, with z along the axis of Vzz; Ir2's d orbitals hold 8.00 electrons, and dxy + dx²−y² − (dxz + dyz)/2 − dz² is +0.25, with z along the axis of Vzz. These counts move charge from anions to cations, so they compare only between sites with like neighbours, and to about 0.03 electron. A positive imbalance makes Vzz more positive, but uneven p orbitals, which aren't counted, often outweigh it.", "The gradient at Ir1 and Ir2 is less sure than the known error says.", "At Sr and As, a coarser mesh of k-points may change the gradient by up to a quarter, or by 0.04 × 10²¹ V/m² where it is small."]}, "run_times": {"this_property": ["r²SCAN single point with electric field gradients (9 atoms, 2,048 k-points): 2.3 min on 4 vCPUs (Intel Xeon).", "r²SCAN single point with electric field gradients on a coarser k-mesh as a check (9 atoms, 1,152 k-points): 1.9 min on 4 vCPUs (Intel Xeon).", "r²SCAN single point (9 atoms, 480 k-points): 44 s on 4 vCPUs (AMD EPYC).", "Together these used 20 vCPU-minutes."]}}